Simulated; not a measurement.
{"formula": "LaNi5Si3", "space_group": "Cmcm", "property": "optical response and colour of a metal", "method": {"name": "r²SCAN", "program": "dft", "known_error": "In our tests on 21 metals, its reflectance near 633 nm missed the measured one by 4 percentage points in the median, but by 19 to 28 in copper, TiN and AuAl₂, and in an earlier test by 38 in VN."}, "notes": ["The spectrum is that of independent particles, without local fields or spin–orbit coupling. The free electrons' damping isn't calculated, but taken as 0.1 eV. The transitions between bands are smeared by 0.1 eV, and their lifetimes, which would smooth peaks and dips, are left out.", "A reflectance is a flat surface's at normal incidence, and the colour is that of its mirror reflection in daylight. They and ε are means over polarisations. The film is free-standing and has that mean ε, and the sunlight is AM1.5G. The sphere is far smaller than the wavelength, and a value for a range is a mean over photon energy.", "r²SCAN misplaces the f levels of La, so the transitions from or to them are unreliable.", "The lowest plasmon is taken as the first energy at which ε₁ rises through zero with an ε₂ under 2, or under 5 if that zero is sharp. The strongest peak of energy loss can lie far higher. Over 8 eV ε₁ often grazes zero, so the plasmon can be many eV wide, and another zero could have counted. Its energy hasn't been tested against measurement."], "values": {"unscreened_plasma_energy_of_free_electrons_eV": 2.73, "least_unscreened_plasma_energy_over_polarisations_eV": 2.34, "polarisation_of_plasmon_and_onset": "along a", "lowest_plasmon_eV": 15.97, "interband_onset_eV": null, "reflectance_percent": {"450 nm": 46, "550 nm": 53, "633 nm": 55, "650 nm": 55}, "permittivity_at_633_nm": {"ε1": -2.2, "ε2": 18}, "interband_ε2": {"0.5 eV": 71, "0.75 eV": 46, "1 eV": 39, "1.25 eV": 29, "1.5 eV": 26, "2 eV": 17, "3 eV": 9.8, "5 eV": 8.3}, "plasmonic_quality_−ε1/ε2_at_633_nm": 0.12, "colour_CIELAB": {"L*": 78, "a*": -1, "b*": 7, "C*": 7}, "sunlight_absorbed_by_an_opaque_piece_percent": 43, "daylight_through_a_10_nm_film_percent": 28, "width_of_hyperbolic_range_eV": 0.0, "absorption_of_a_small_sphere_in_water_um2_per_um3": {"400 to 700 nm": 20, "700 to 1350 nm": 5.3}, "mean_interband_ε2_from_800_to_2500_nm": 39}, "structure": {"cell": {"a": 3.697, "b": 11.688, "c": 11.613}, "sites": [["La", "4c", 0, 0.164, 0.25], ["Ni", "4a", 0, 0, 0], ["Ni", "8f", 0, 0.196, 0.5658], ["Ni", "8f", 0, 0.4496, 0.1455], ["Si", "4c", 0, 0.8898, 0.25], ["Si", "8f", 0, 0.3835, 0.5354]], "relaxed_in": "r²SCAN", "starting_structure": "a calculated one from the Alexandria database"}, "ground_state": {"method": "r²SCAN", "program": "dft", "energy_above_hull_meV_per_atom": 0, "magnetic_order": "none"}, "notes_on_the_results": {"notes": ["The free electrons' plasma energy is 2.73 eV (3.1 along a, 2.3 along b and 2.7 along c). The plasmon is given for light polarised along a, where the crystal conducts best. That polarisation's ε₁ first rises through zero at 1.01 eV, but with an ε₂ of 32 that is too damped to count as a plasmon. The lowest zero that is sharp, or has little loss, is the plasmon at 15.97 eV.", "For light polarised along a, the ε₂ of the transitions between bands is already over 1 at 0.3 eV, the lowest energy that is looked at, so no onset is given. A clear window, in which it stays under 1 just above the plasmon, is looked for only where the plasmon lies under 5 eV.", "At 633 nm, by axis, ε is −3.5 + 20i along a, −5.2 + 16i along b and 2.0 + 17i along c. Depending on the polarisation, it reflects 57% along a, 57% along b and 49% along c, a contrast of 8 points.", "The absorption of a small sphere of it in water has no strong, clear peak between 0.5 and 5 eV, but rises to 51 μm² per μm³ by 5 eV. The sphere's plasmon needs ε₁ near −3.5 and a small ε₂.", "From 5.74 eV to 7.36 eV, ε₁ is negative for one polarisation and positive for another, and that is the widest of several such stretches. But to count as hyperbolic it has to be larger in size than ε₂ in both, and no such range is 0.05 eV wide. Within that stretch it comes nearest at 5.96 eV, where ε is −0.85 + 7.5i along a, 0.85 + 7.4i along b and 0.10 + 6.8i along c."]}, "run_times": {"this_property": ["r²SCAN single point with independent-particle optics (18 atoms, 288 k-points, 144-point k-mesh for the optics, 266 bands, k·p interpolation between the k-points): 98 s on 16 vCPUs (AMD EPYC)."]}}